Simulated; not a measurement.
{"material": "Ba₀.₅Pb₀.₅HfO₃/Sr₀.₅Pb₀.₅Hf₀.₇₅Sn₀.₂₅O₃ on Sr₀.₅Pb₀.₅Hf₀.₇₅Sn₀.₂₅O₃(001)", "family": "junctions of perovskite oxides", "design": {"substrate": "Sr0.5Pb0.5Hf0.75Sn0.25O3", "face": "001", "first": "Ba0.5Pb0.5HfO3", "second": "Sr0.5Pb0.5Hf0.75Sn0.25O3"}, "junction": "Ba₀.₅Pb₀.₅HfO₃/Sr₀.₅Pb₀.₅Hf₀.₇₅Sn₀.₂₅O₃ on Sr₀.₅Pb₀.₅Hf₀.₇₅Sn₀.₂₅O₃(001)", "structure": "perovskite", "substrate": "Sr₀.₅Pb₀.₅Hf₀.₇₅Sn₀.₂₅O₃", "face": "(001)", "method": {"program": "dft", "version": "0.2.0 for most permittivities and relaxations of superlattices", "settings": "PAW at 520 eV. Each layer is relaxed in r²SCAN as a strained bulk crystal. Its band edges are those of a dielectric-dependent hybrid, which is PBE0 with its share of exact exchange set once to the inverse of the layer's electronic permittivity in r²SCAN. r²SCAN adds the shifts from a finer k-mesh and from spin–orbit coupling. The potentials at the atoms of an r²SCAN superlattice line up the two layers, whose middles are held while the interfaces relax, and the barriers are the mean of its two interfaces'."}, "check_against_measurements": {"summary": "The barrier for holes was compared with five measured junctions (Schafranek et al., 2011; Treske et al., 2015; Baniecki et al., 2017; Kim et al., 2019; Hoffmann et al., 2026), which are too few for a verdict. Two of the five are photoemission values that their authors think 0.3 and 0.4 eV too small, and two more junctions were left out since laboratories disagree. Its mean error was 0.58 eV in a value, more than the measured values' mean size of 0.34 eV, and 0.43 eV in a change between two junctions, which beats predicting no change (0.73 eV) only through one of the five. Two barriers calculated as 1.1 eV were measured as 0.16 and 0.30 eV, and one calculated as −0.54 eV as 0.15 eV. HSE06, which hadn't been chosen beforehand, did better on the same five, with 0.37 eV in a value and 0.16 eV in a change. The barrier for electrons did worse than predicting no change, with a mean error of 1.2 eV on six junctions, whose values were derived from valence offsets and gaps, or from tunnelling fits that their authors call underestimates (Kim et al., 2017 and 2019; Cho et al., 2021). Alloys and the gaps are unchecked.", "properties": {"barrier for holes": {"bar": "missed, with too few cases, an error in a change of 0.43 eV, against a bar of 0.35 and 0.73 for predicting no change, and an error in a value of 0.58 eV, against a bar of 0.17", "least_change_taken_as_resolved": "0.75 eV"}}, "failed": {"barrier for electrons": "an error in a change of 0.83 eV, against a bar of 0.13 and 0.27 for predicting no change"}}, "warnings": "An alloy is one small ordered cell, the interfaces are undoped, and the atoms don't vibrate. Whether a layer could be grown, or would relax its strain, separate or take another structure, is untested. Each bulk layer keeps a centre of inversion, so a ferroelectric is calculated unpolarised. The superlattice's free planes can polarise. In five junctions with a titanate, barring their moves in the plane changed the r²SCAN line-up by up to 0.05 eV. Relaxed in the DFT code's r²SCAN, eleven alloys' lattice constants lay from 0.1% below to 0.8% above the interpolated ones, so an alloy's strains can be out by that much. Two B cations in equal amounts are in rock-salt order, whose gap may be far from a random alloy's. The layers share an AO plane at one interface and a BO₂ plane at the other, and the barriers are the mean of the two. Those planes leave no charge even where the cations' valences differ, so any electron gas is left out.", "definitions": "The barrier for electrons is the second layer's conduction edge less the first's, and that for holes is the first's valence edge less the second's. Of the four methods, the last is the result, and the only one that the check against measurements speaks of. The substrate only sets the lattice in the plane. Strain is positive under tension, against a lattice that in an alloy is interpolated linearly between calculated ones.", "barriers_from_the_first_layer_into_the_second_eV": {"r²SCAN": {"electrons": 0.215, "holes": -0.21}, "HSE06": {"electrons": 0.082, "holes": -0.203}, "dielectric-dependent hybrid": {"electrons": 0.114, "holes": -0.161}, "that hybrid with spin–orbit coupling": {"electrons": 0.178, "holes": -0.163}}, "calculated_alignment": "staggered (type II)", "layers": [{"material": "Ba₀.₅Pb₀.₅HfO₃", "is_an_ordered_model_of_an_alloy": true, "strains_along_the_cell_vectors_in_the_plane_percent": [-1.33, -1.33], "principal_strains_in_the_plane_percent": [-1.33, -1.33], "strain_along_the_growth_percent": 1.33, "mean_bonds_A": {"Hf–O": 2.08}, "mean_B_O_B_angles_degrees": {"in the plane": 165.1, "across the plane": 166.2}, "electronic_permittivity_r2scan": 5.0, "share_of_exact_exchange": 0.2, "orbitals_of_the_edges_r2scan": {"valence": {"O 2p": 0.778, "Pb 6s": 0.214}, "conduction": {"O 2s": 0.009, "O 2p": 0.023, "Hf 5d": 0.887, "Pb 6p": 0.079}}, "gap_eV": {"r²SCAN": 3.872, "HSE06": 4.624, "dielectric-dependent hybrid": 4.947, "that hybrid with spin–orbit coupling": 4.35}, "structure_before_relaxing_A": {"symbols": ["O", "O", "O", "O", "O", "O", "O", "O", "O", "O", "O", "O", "Hf", "Hf", "Hf", "Hf", "Ba", "Pb", "Ba", "Pb"], "cell": [[5.783, 0.0, 0.0], [0.0, 5.783, 0.0], [0.0, 0.0, 8.354892]], "positions": [[1.301175, 1.590325, -0.20889], [4.192675, 1.301175, 0.20889], [1.590325, 4.481825, -0.20889], [4.481825, 4.192675, 0.20889], [0.289125, 0.0, 2.088723], [2.602375, 2.8915, 2.088723], [1.301175, 1.590325, 4.386336], [4.192675, 1.301175, 3.968556], [1.590325, 4.481825, 4.386336], [4.481825, 4.192675, 3.968556], [-0.289125, 0.0, 6.266169], [3.180625, 2.8915, 6.266169], [0.0, 0.0, 0.0], [2.8915, 2.8915, 0.0], [0.0, 0.0, 4.177446], [2.8915, 2.8915, 4.177446], [2.8915, 0.0, 2.088723], [0.0, 2.8915, 2.088723], [2.8915, 0.0, 6.266169], [0.0, 2.8915, 6.266169]]}, "structure_after_relaxing_A": {"symbols": ["O", "O", "O", "O", "O", "O", "O", "O", "O", "O", "O", "O", "Hf", "Hf", "Hf", "Hf", "Ba", "Pb", "Ba", "Pb"], "cell": [[5.783, 0.0, 0.0], [0.0, 5.783, 0.0], [0.0, 0.0, 8.398099]], "positions": [[1.288494, 1.603012, 8.193566], [4.173449, 1.281937, 0.000229], [1.609551, 4.501063, 8.39787], [4.494506, 4.179988, 0.204533], [0.119939, 0.223622, 2.099525], [2.667701, 2.771757, 2.099525], [1.288494, 1.603012, 4.403583], [4.173449, 1.281937, 4.19882], [1.609551, 4.501063, 4.199279], [4.494506, 4.179988, 3.994516], [5.663061, -0.223622, 6.298574], [3.115299, 3.011243, 6.298574], [0.0, -0.0, -0.0], [2.8915, 2.8915, -0.0], [0.0, -0.0, 4.19905], [2.8915, 2.8915, 4.19905], [2.937505, -0.046076, 2.099525], [0.127355, 2.763933, 2.099525], [2.845495, 0.046076, 6.298574], [-0.127355, 3.019067, 6.298574]]}}, {"material": "Sr₀.₅Pb₀.₅Hf₀.₇₅Sn₀.₂₅O₃", "is_an_ordered_model_of_an_alloy": true, "strains_along_the_cell_vectors_in_the_plane_percent": [0.0, 0.0], "principal_strains_in_the_plane_percent": [0.0, 0.0], "strain_along_the_growth_percent": -0.06, "mean_bonds_A": {"Hf–O": 2.082, "Sn–O": 2.068}, "mean_B_O_B_angles_degrees": {"in the plane": 159.2, "across the plane": 158.9}, "electronic_permittivity_r2scan": 4.78, "share_of_exact_exchange": 0.209, "orbitals_of_the_edges_r2scan": {"valence": {"O 2p": 0.757, "Pb 6s": 0.233}, "conduction": {"O 2s": 0.116, "O 2p": 0.117, "Hf 5s": 0.006, "Hf 6s": 0.014, "Hf 5d": 0.091, "Sn 5p": 0.016, "Sr 5s": 0.071, "Pb 6p": 0.564}}, "gap_eV": {"r²SCAN": 3.877, "HSE06": 4.503, "dielectric-dependent hybrid": 4.9, "that hybrid with spin–orbit coupling": 4.365}, "structure_before_relaxing_A": {"symbols": ["O", "O", "O", "O", "O", "O", "O", "O", "O", "O", "O", "O", "Hf", "Hf", "Hf", "Sn", "Sr", "Pb", "Sr", "Pb"], "cell": [[5.783, 0.0, 0.0], [0.0, 5.783, 0.0], [0.0, 0.0, 8.178]], "positions": [[1.301175, 1.590325, -0.20446], [4.192675, 1.301175, 0.20446], [1.590325, 4.481825, -0.20446], [4.481825, 4.192675, 0.20446], [0.289136, 0.0, 2.0445], [2.602364, 2.8915, 2.0445], [1.301175, 1.590325, 4.29346], [4.192675, 1.301175, 3.88454], [1.590325, 4.481825, 4.29346], [4.481825, 4.192675, 3.88454], [-0.289136, 0.0, 6.1335], [3.180636, 2.8915, 6.1335], [0.0, 0.0, 0.0], [2.8915, 2.8915, 0.0], [0.0, 0.0, 4.089], [2.8915, 2.8915, 4.089], [2.8915, 0.0, 2.0445], [0.0, 2.8915, 2.0445], [2.8915, 0.0, 6.1335], [0.0, 2.8915, 6.1335]]}, "structure_after_relaxing_A": {"symbols": ["O", "O", "O", "O", "O", "O", "O", "O", "O", "O", "O", "O", "Hf", "Hf", "Hf", "Sn", "Sr", "Pb", "Sr", "Pb"], "cell": [[5.783, 0.0, 0.0], [-0.0, 5.783, 0.0], [0.001567, 0.004894, 8.173407]], "positions": [[1.277208, 1.62288, 7.862235], [4.123724, 1.234958, 0.242609], [1.660843, 4.552936, 7.930798], [4.507359, 4.165015, 0.311172], [0.377148, 0.067279, 2.045591], [2.515433, 2.931963, 2.052189], [1.325855, 1.58059, 4.408262], [4.161381, 1.284502, 3.833168], [1.623186, 4.503392, 4.340239], [4.458712, 4.207305, 3.765145], [5.407419, -0.062385, 6.127817], [3.269134, 2.855932, 6.121219], [0.0, -0.0, 0.0], [2.8915, 2.8915, 0.0], [0.000784, 0.002447, 4.086704], [2.892284, 2.893947, 4.086704], [2.910649, -0.12377, 2.052465], [-0.046904, 2.81614, 2.053733], [2.873918, 0.128664, 6.120942], [0.048471, 2.971754, 6.119674]]}}], "superlattice": {"thicknesses_A": {"Ba₀.₅Pb₀.₅HfO₃": 23.1, "Sr₀.₅Pb₀.₅Hf₀.₇₅Sn₀.₂₅O₃": 26.6}, "atoms_held": [1, 3, 6, 8, 11, 14, 17, 20, 23, 26, 29, 31, 34, 36, 39, 42, 45, 48, 51, 53, 56, 59, 63, 66, 70, 73, 76, 79, 82, 85, 89, 92, 95, 98, 102, 105, 108, 111, 115, 118], "structure_before_relaxing_A": {"symbols": ["O", "O", "O", "O", "O", "O", "O", "O", "O", "O", "O", "O", "O", "O", "O", "O", "O", "O", "O", "O", "O", "O", "O", "O", "O", "O", "O", "O", "O", "O", "O", "O", "O", "Hf", "Hf", "Hf", "Hf", "Hf", "Hf", "Hf", "Hf", "Hf", "Hf", "Hf", "Ba", "Ba", "Ba", "Pb", "Pb", "Pb", "Ba", "Ba", "Pb", "Pb", "Pb", "O", "O", "O", "O", "O", "O", "O", "O", "O", "O", "O", "O", "O", "O", "O", "O", "O", "O", "O", "O", "O", "O", "O", "O", "O", "O", "O", "O", "O", "O", "O", "O", "O", "O", "O", "O", "O", "O", "O", "Hf", "Hf", "Hf", "Hf", "Hf", "Hf", "Hf", "Hf", "Hf", "Hf", "Sn", "Sn", "Sn", "Sr", "Sr", "Sr", "Pb", "Pb", "Pb", "Sr", "Sr", "Sr", "Sr", "Pb", "Pb", "Pb"], "cell": [[5.783, 0.0, 0.0], [0.0, 5.783, 0.0], [0.005093, 0.015906, 49.658345]], "positions": [[1.293587, 1.618918, 49.453812], [1.288494, 1.603012, 8.193566], [1.288494, 1.603012, 16.591665], [4.173449, 1.281937, 8.398328], [4.173449, 1.281937, 16.796427], [1.614644, 4.516968, 49.658116], [1.609551, 4.501063, 8.39787], [1.609551, 4.501063, 16.795969], [4.494506, 4.179988, 8.602632], [4.494506, 4.179988, 17.000731], [0.119939, 0.223622, 2.099525], [0.119939, 0.223622, 10.497624], [0.119939, 0.223622, 18.895723], [2.667701, 2.771757, 2.099525], [2.667701, 2.771757, 10.497624], [2.667701, 2.771757, 18.895723], [1.288494, 1.603012, 4.403583], [1.288494, 1.603012, 12.801682], [1.288494, 1.603012, 21.199781], [4.173449, 1.281937, 4.19882], [4.173449, 1.281937, 12.596919], [4.173449, 1.281937, 20.995018], [1.609551, 4.501063, 4.199279], [1.609551, 4.501063, 12.597378], [1.609551, 4.501063, 20.995477], [4.494506, 4.179988, 3.994516], [4.494506, 4.179988, 12.392615], [4.494506, 4.179988, 20.790714], [5.663061, 5.559378, 6.298574], [5.663061, 5.559378, 14.696673], [3.115299, 3.011243, 6.298574], [3.115299, 3.011243, 14.696673], [3.115299, 3.011243, 23.094772], [-0.0, -0.0, -0.0], [5.783, 5.783, 8.398099], [5.783, 5.783, 16.796198], [2.8915, 2.8915, 8.398099], [2.8915, 2.8915, 16.796198], [5.783, 5.783, 4.19905], [5.783, 5.783, 12.597149], [5.783, 5.783, 20.995248], [2.8915, 2.8915, 4.19905], [2.8915, 2.8915, 12.597149], [2.8915, 2.8915, 20.995248], [2.937505, 5.736924, 2.099525], [2.937505, 5.736924, 10.497624], [2.937505, 5.736924, 18.895723], [0.127355, 2.763933, 2.099525], [0.127355, 2.763933, 10.497624], [0.127355, 2.763933, 18.895723], [2.845495, 0.046076, 6.298574], [2.845495, 0.046076, 14.696673], [5.655645, 3.019067, 6.298574], [5.655645, 3.019067, 14.696673], [5.655645, 3.019067, 23.094772], [1.276033, 1.619209, 24.826952], [1.2776, 1.624103, 33.000359], [1.279167, 1.628997, 41.173766], [4.124116, 1.236181, 25.380733], [4.125683, 1.241075, 33.55414], [4.12725, 1.245969, 41.727547], [4.123724, 1.234958, 0.242609], [1.659668, 4.549265, 24.895515], [1.661235, 4.554159, 33.068922], [1.662802, 4.559053, 41.242329], [4.507751, 4.166238, 25.449296], [4.509318, 4.171132, 33.622703], [4.510885, 4.176026, 41.79611], [4.507359, 4.165015, 0.311172], [0.37754, 0.068502, 27.183715], [0.379107, 0.073396, 35.357122], [0.380674, 0.07829, 43.530529], [2.515825, 2.933186, 27.190313], [2.517392, 2.93808, 35.36372], [2.518959, 2.942974, 43.537127], [1.326247, 1.581813, 29.546386], [1.327814, 1.586707, 37.719793], [1.329381, 1.591601, 45.8932], [4.161773, 1.285725, 28.971292], [4.16334, 1.290619, 37.144699], [4.164907, 1.295513, 45.318106], [1.623578, 4.504615, 29.478363], [1.625145, 4.509509, 37.65177], [1.626712, 4.514403, 45.825177], [4.459104, 4.208528, 28.903269], [4.460671, 4.213422, 37.076676], [4.462238, 4.218316, 45.250083], [5.406244, 5.716944, 23.092534], [5.407811, 5.721838, 31.265941], [5.409378, 5.726732, 39.439348], [5.410945, 5.731626, 47.612755], [3.269526, 2.857155, 31.259343], [3.271093, 2.862049, 39.43275], [3.27266, 2.866943, 47.606157], [5.783392, 5.784223, 25.138124], [5.784959, 5.789117, 33.311531], [5.786526, 5.794011, 41.484938], [2.891892, 2.892723, 25.138124], [2.893459, 2.897617, 33.311531], [2.895026, 2.902511, 41.484938], [2.8915, 2.8915, -0.0], [5.784176, 5.78667, 29.224828], [5.785743, 5.791564, 37.398235], [5.78731, 5.796458, 45.571642], [2.892676, 2.89517, 29.224828], [2.894243, 2.900064, 37.398235], [2.89581, 2.904958, 45.571642], [2.911041, 5.660453, 27.190589], [2.912608, 5.665347, 35.363996], [2.914175, 5.670241, 43.537403], [5.736488, 2.817363, 27.191857], [5.738055, 2.822257, 35.365264], [5.739622, 2.827151, 43.538671], [2.872743, 0.124993, 23.085659], [2.87431, 0.129887, 31.259066], [2.875877, 0.134781, 39.432473], [2.877444, 0.139675, 47.60588], [0.048863, 2.972977, 31.257798], [0.05043, 2.977871, 39.431205], [0.051997, 2.982765, 47.604612]]}, "structure_after_relaxing_A": {"symbols": ["O", "O", "O", "O", "O", "O", "O", "O", "O", "O", "O", "O", "O", "O", "O", "O", "O", "O", "O", "O", "O", "O", "O", "O", "O", "O", "O", "O", "O", "O", "O", "O", "O", "Hf", "Hf", "Hf", "Hf", "Hf", "Hf", "Hf", "Hf", "Hf", "Hf", "Hf", "Ba", "Ba", "Ba", "Pb", "Pb", "Pb", "Ba", "Ba", "Pb", "Pb", "Pb", "O", "O", "O", "O", "O", "O", "O", "O", "O", "O", "O", "O", "O", "O", "O", "O", "O", "O", "O", "O", "O", "O", "O", "O", "O", "O", "O", "O", "O", "O", "O", "O", "O", "O", "O", "O", "O", "O", "O", "Hf", "Hf", "Hf", "Hf", "Hf", "Hf", "Hf", "Hf", "Hf", "Hf", "Sn", "Sn", "Sn", "Sr", "Sr", "Sr", "Pb", "Pb", "Pb", "Sr", "Sr", "Sr", "Sr", "Pb", "Pb", "Pb"], "cell": [[5.783, 0.0, 0.0], [0.0, 5.783, 0.0], [0.005093, 0.015906, 49.658345]], "positions": [[1.284442, 1.634416, 49.423581], [1.288494, 1.603012, 8.193566], [1.292506, 1.59534, 16.578702], [4.173449, 1.281937, 8.398328], [4.178169, 1.28577, 16.82829], [1.67307, 4.565542, 49.495919], [1.609551, 4.501063, 8.39787], [1.60719, 4.497022, 16.775307], [4.494506, 4.179988, 8.602632], [4.493906, 4.175968, 17.006325], [0.165823, 0.186717, 2.10733], [0.119939, 0.223622, 10.497624], [0.161707, 0.195658, 18.900322], [2.621027, 2.811063, 2.098199], [2.667701, 2.771757, 10.497624], [2.6285, 2.804285, 18.90267], [1.298403, 1.58566, 4.425848], [1.288494, 1.603012, 12.801682], [1.286502, 1.616033, 21.247868], [4.182071, 1.292614, 4.1641], [4.173449, 1.281937, 12.596919], [4.139495, 1.238996, 20.952746], [1.596132, 4.488186, 4.237638], [1.609551, 4.501063, 12.597378], [1.668104, 4.548439, 21.164703], [4.482353, 4.182872, 3.991436], [4.494506, 4.179988, 12.392615], [4.546886, 4.137782, 20.704109], [5.646872, 5.564543, 6.302355], [5.663061, 5.559378, 14.696673], [3.123614, 3.004117, 6.299599], [3.115299, 3.011243, 14.696673], [3.222878, 2.938048, 23.066651], [-0.005708, -0.009279, 0.001914], [5.783, 5.783, 8.398099], [5.786609, 5.778645, 16.802139], [2.8915, 2.8915, 8.398099], [2.882172, 2.889792, 16.800278], [5.783143, 5.777608, 4.200316], [5.783, 5.783, 12.597149], [5.781426, 5.775529, 21.012111], [2.878073, 2.888936, 4.199923], [2.8915, 2.8915, 12.597149], [2.920223, 2.895695, 21.006229], [2.926929, 5.728437, 2.103128], [2.937505, 5.736924, 10.497624], [2.933727, 5.729179, 18.906072], [0.076587, 2.763646, 2.139138], [0.127355, 2.763933, 10.497624], [0.089977, 2.76225, 18.865981], [2.84742, 0.045944, 6.298476], [2.845495, 0.046076, 14.696673], [5.656025, 3.019218, 6.308944], [5.655645, 3.019067, 14.696673], [5.780945, 2.975991, 23.029879], [1.272082, 1.624258, 24.796602], [1.2776, 1.624103, 33.000359], [1.274254, 1.634439, 41.16961], [4.116081, 1.220469, 25.304877], [4.125683, 1.241075, 33.55414], [4.122167, 1.240232, 41.719692], [4.133127, 1.234802, 0.075442], [1.682101, 4.566464, 24.930964], [1.661235, 4.554159, 33.068922], [1.668332, 4.564297, 41.252774], [4.523532, 4.153154, 25.434351], [4.509318, 4.171132, 33.622703], [4.516262, 4.17159, 41.797466], [4.549851, 4.129371, 0.30368], [0.362053, 0.086203, 27.170912], [0.379107, 0.073396, 35.357122], [0.372975, 0.096152, 43.529164], [2.528264, 2.906454, 27.183], [2.517392, 2.93808, 35.36372], [2.527536, 2.919169, 43.536084], [1.32305, 1.58477, 29.54434], [1.327814, 1.586707, 37.719793], [1.334649, 1.587716, 45.90509], [4.157317, 1.27879, 28.976706], [4.16334, 1.290619, 37.144699], [4.165496, 1.292806, 45.363367], [1.627726, 4.507012, 29.455243], [1.625145, 4.509509, 37.65177], [1.637425, 4.523127, 45.783875], [4.463921, 4.204778, 28.892959], [4.460671, 4.213422, 37.076676], [4.467515, 4.215981, 45.247827], [5.46863, 5.634305, 23.060885], [5.412342, 5.718486, 31.262237], [5.409378, 5.726732, 39.439348], [5.461796, 5.672451, 47.618757], [3.26714, 2.863743, 31.256568], [3.271093, 2.862049, 39.43275], [3.243942, 2.940269, 47.60481], [5.796307, 5.780674, 25.123], [5.784959, 5.789117, 33.311531], [5.785582, 5.795006, 41.483197], [2.88652, 2.891036, 25.125683], [2.893459, 2.897617, 33.311531], [2.896767, 2.901188, 41.484032], [2.91724, 2.894988, 0.002285], [5.784373, 5.787958, 29.219142], [5.785743, 5.791564, 37.398235], [5.796647, 5.792047, 45.568817], [2.896272, 2.892895, 29.219395], [2.894243, 2.900064, 37.398235], [2.889953, 2.905173, 45.570808], [2.916619, 5.661604, 27.17109], [2.912608, 5.665347, 35.363996], [2.91351, 5.674554, 43.544566], [5.74745, 2.823696, 27.179619], [5.738055, 2.822257, 35.365264], [5.743341, 2.828818, 43.542316], [2.882531, 0.102696, 23.069513], [2.874713, 0.126831, 31.252281], [2.875877, 0.134781, 39.432473], [2.884701, 0.120282, 47.601479], [0.049434, 2.970559, 31.255633], [0.05043, 2.977871, 39.431205], [0.017567, 2.977699, 47.641857]]}}, "run_times": ["r²SCAN relaxation of a strained layer in the DFT code, 4 runs (20 atoms): 85 to 97 s each on 16 vCPUs (Intel Xeon).", "r²SCAN bands and permittivity of a strained layer in the DFT code, 2 runs (20 atoms): 213 to 242 s each on 16 vCPUs (Intel Xeon).", "r²SCAN, HSE06, dielectric-dependent hybrid and spin–orbit levels of a strained layer in the DFT code, 2 runs (20 atoms): 375 to 427 s each on 16 vCPUs (Intel Xeon).", "r²SCAN relaxation of the superlattice (120 atoms): 282 s on 16 vCPUs (AMD EPYC)."]}